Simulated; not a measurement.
{"formula": "SrRh2", "space_group": "P6_3/mmc", "property": "relaxed structure and formation energy", "method": {"name": "r²SCAN", "program": "dft", "known_error": "On alloys and other crystals with few anions or none in our tests, it missed measured formation enthalpies by 0.05 eV per atom and volumes by 1.5% on average. Its competing phases and elements may have used any of our builds. Put on one zero, their energies agreed within 0.13 meV per atom in nine of ten, but about one magnetic run in fifty ended in another state."}, "notes": ["A learned potential took the relaxation's first steps, and DFT finished it. No distortion of lower symmetry was looked for, except any that an order of spins or orbitals brings, so the crystal may be unstable against one.", "The hull is built from a list of measured and predicted phases of these elements, in the same method. Most of those were relaxed by a learned potential and then loosely by DFT, which in a few left the potential's cell as it was.", "In our tests the cohesive energies of 22 transition metals missed by 0.4 eV per atom on average, and a compound carries its elements' errors in proportion.", "The states at the Fermi level are averaged over about 0.1 eV.", "A label such as Rh1 counts that element's sites, in the structure's order.", "The formation energy is relative to fcc Sr (ferromagnetic in r²SCAN, unlike the real metal; the moments lower that metal by about 8 meV per Sr atom) and fcc Rh."], "values": {"formation_energy_eV_per_atom": -0.266, "energy_above_hull_meV_per_atom": 12, "cohesive_energy_eV_per_atom": 4.49, "band_gap_eV": 0.0, "states_at_fermi_level_per_eV_per_atom": 0.72, "unenhanced_sommerfeld_coefficient_mJ_per_K2_per_mol_of_atoms": 1.69, "density_g_per_cm3": 8.57, "volume_Å3_per_atom": 18.94, "magnetic_order": "none", "dimensions_of_bonding": 3, "is_polar": false, "nearest_neighbours_Å": {"Rh–Rh": 2.69, "Sr–Rh": 3.16}, "neighbours": {"Sr": "12 Rh (6 at 3.16, 3 at 3.19 and 3 at 3.24 Å) and 4 Sr (1 at 3.26 and 3 at 3.35 Å)", "Rh1": "6 Rh at 2.73 Å and 6 Sr at 3.19 Å [icosahedron]", "Rh2": "6 Rh (2 at 2.69, 2 at 2.72 and 2 at 2.73 Å) and 6 Sr (4 at 3.16 and 2 at 3.24 Å) [icosahedron]"}, "lowest_mixture_of_other_formulas": [{"formula": "Sr2Rh3", "space_group": "Cmce", "share_of_atoms": 0.556, "formation_energy_eV_per_atom": -0.255, "structure_is_from": "OQMD"}, {"formula": "SrRh3", "space_group": "R-3m", "share_of_atoms": 0.444, "formation_energy_eV_per_atom": -0.177, "structure_is_from": "Alexandria"}], "energy_above_that_mixture_meV_per_atom": -46}, "measured": ["Measured on SrRh2 (Fd-3m): Sommerfeld coefficient 9.1 mJ/(K² mol of atoms) (by heat capacity, on a polycrystal).", "Measured on SrRh2 (Fd-3m): band gap 0 eV (a metal, no gap).", "Measured on Rh2Sr (C15, Fd-3m): band gap 0 eV (a metal, no gap).", "Measured on SrRh2 (Cu2Mg type (C15), Fd-3m): density 8.605 g/cm³."], "structure": {"cell": {"a": 5.416, "c": 8.947}, "sites": [["Sr", "4f", "1/3", "2/3", 0.0679], ["Rh", "2a", 0, 0, 0], ["Rh", "6h", 0.8324, 0.6648, 0.25]], "relaxed_in": "r²SCAN", "before_relaxation": {"source": "a calculated one from the Alexandria database", "space_group": "P6_3/mmc", "cell": {"a": 5.459, "c": 9.044}, "sites": [["Sr", "4f", "1/3", "2/3", 0.0671], ["Rh", "2a", 0, 0, 0], ["Rh", "6h", 0.8318, 0.6636, 0.25]]}}, "notes_on_the_results": {"notes": ["The crystal lies 12 meV per atom above another structure of this formula, a measured one (COD 1523824) in space group Fd-3m. That structure has a formation energy of −0.278 eV per atom and 18.9 Å³ per atom, and is listed with 6 atoms in its primitive cell. On its own mesh of k-points, that structure's gap is zero in r²SCAN.", "No lower state came from starting with parallel or opposed spins."]}, "run_times": {"relaxation_and_ground_state": ["The learned potential PET-MAD, first guess at the structure, which DFT may not use (12 atoms): 12 s on 4 vCPUs (Intel Xeon).", "r²SCAN single point, 9 runs (12 atoms): from 15 s (196 k-points, light settings) to 77 s (196 k-points, spin-polarised, light settings) on 4 vCPUs (Intel Xeon), summing to 4.5 min.", "r²SCAN single point, 4 runs (spin-polarised, light settings): from 18 s (12 atoms, 196 k-points) to 38 s (24 atoms, 96 k-points) on 16 vCPUs, summing to 1.8 min.", "r²SCAN relaxation, 2 runs (12 atoms, 4 steps): 6 s (245 k-points) and 8 s (486 k-points) on 16 vCPUs (AMD EPYC).", "r²SCAN single point with band energies (12 atoms, 320 k-points, bands at 95 k-points): 7 s on 16 vCPUs (AMD EPYC).", "Together these used 54 vCPU-minutes."]}}